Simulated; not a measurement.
{"material": "amorphous Hf₆₀La₂₇Si₁₃ oxide", "nominal_atomic_percent": {"Hf": 20.94, "La": 9.42, "O": 65.1, "Si": 4.54}, "how_its_cells_were_made": "The learned potential PET-MAD-S 1.6 cooled 6 melts of about 101 atoms (starting temperature 4400 to 4500 K) at 96 to 99 K/ps, with its pressure corrected to DFT's, to 45% of their starting temperature, and then to 300 K in a few ps. VASP, in r²SCAN+rVV10 without spin, then relaxed each glass's atoms and volume at 0 K. Springs kept the hot anions from pairing. So fast a quench leaves more disorder than a real glass has, and the composition may really crystallise or unmix.", "cell": "Number 5 of 6. One cell's values scatter about the glass's.", "atoms_in_the_cell": {"Hf": 21, "La": 10, "O": 67, "Si": 5}, "structure": {"method": "A learned potential's quench, last relaxed in r²SCAN+rVV10 by our DFT code.", "cubic_cell_side_angstrom": 11.204, "positions_angstrom": {"Hf": [[7.13, 9.53, 5.17], [2.36, 10.79, 3.22], [6.38, 10.08, 8.16], [0.69, 5.66, 5.51], [2.46, 10.03, 9.03], [10.66, 5.33, 0.92], [8.51, 7.34, 6.6], [7.96, 10.0, 0.4], [6.51, 1.64, 1.12], [2.86, 6.87, 2.76], [5.72, 6.36, 1.02], [2.96, 3.52, 4.26], [8.21, 7.78, 2.71], [5.78, 6.49, 8.63], [5.16, 9.62, 2.09], [8.35, 1.51, 9.09], [7.29, 4.3, 10.22], [5.65, 5.92, 4.93], [8.68, 4.32, 6.77], [0.95, 1.4, 9.95], [8.84, 7.16, 9.9]], "La": [[10.27, 10.04, 8.37], [5.24, 1.29, 4.84], [0.53, 1.8, 6.47], [3.85, 8.63, 6.13], [2.62, 4.03, 0.56], [0.51, 8.83, 0.83], [9.7, 0.13, 3.13], [7.94, 4.21, 3.15], [0.2, 5.02, 8.92], [3.45, 4.14, 7.69]], "O": [[10.18, 1.25, 9.75], [3.09, 1.5, 3.69], [5.6, 10.34, 6.17], [10.02, 3.5, 2.07], [2.14, 8.75, 2.63], [9.74, 7.72, 8.22], [6.92, 9.55, 3.18], [10.62, 4.55, 4.27], [3.89, 2.57, 6.03], [5.49, 4.56, 9.3], [7.67, 5.41, 5.28], [2.35, 8.31, 10.18], [9.37, 9.23, 1.86], [7.01, 6.32, 10.51], [4.64, 6.88, 10.49], [9.98, 5.99, 6.39], [1.22, 0.32, 8.17], [9.45, 0.98, 7.21], [6.38, 7.75, 6.0], [9.27, 9.08, 10.42], [10.73, 10.03, 5.97], [10.7, 6.92, 10.81], [10.86, 1.93, 4.12], [4.47, 7.86, 1.74], [6.8, 8.28, 8.89], [3.99, 5.44, 1.73], [8.04, 2.71, 5.65], [0.44, 3.96, 11.05], [1.61, 5.66, 7.26], [4.4, 10.3, 3.78], [1.61, 3.66, 5.69], [6.7, 2.07, 3.0], [4.37, 9.84, 8.37], [6.99, 0.96, 7.42], [4.21, 7.23, 4.38], [0.56, 10.84, 2.39], [8.38, 0.54, 1.26], [1.94, 1.66, 0.54], [1.6, 2.91, 8.79], [1.58, 9.05, 7.41], [2.44, 5.58, 9.89], [6.62, 6.4, 2.97], [7.55, 10.91, 9.65], [1.18, 6.22, 1.6], [5.18, 5.53, 6.81], [1.43, 3.46, 2.76], [6.03, 10.88, 0.76], [4.91, 4.2, 4.21], [9.2, 5.07, 10.39], [9.18, 6.18, 2.08], [3.24, 0.48, 10.0], [10.45, 3.59, 7.23], [4.52, 1.98, 0.66], [0.91, 7.72, 5.24], [3.45, 10.79, 1.35], [8.1, 9.49, 6.99], [6.64, 4.33, 1.01], [6.98, 8.26, 1.01], [2.02, 10.16, 5.15], [7.8, 5.95, 7.99], [3.82, 7.15, 8.21], [7.42, 2.31, 10.68], [8.0, 3.37, 8.44], [7.96, 0.22, 5.0], [8.65, 8.15, 4.65], [0.82, 10.43, 10.34], [2.27, 5.54, 4.18]], "Si": [[3.37, 0.88, 0.36], [8.14, 1.21, 6.27], [11.1, 3.33, 3.3], [3.2, 7.0, 9.74], [0.89, 9.2, 5.88]]}}, "density": {"method": "The volume that VASP's r²SCAN+rVV10 gave after the learned potential's quench.", "known_error": "It was 4% from the measured density (root mean square) in 45 oxide glasses and dense films.", "g_per_cm3": 7.5}, "thermal_conductivity": {"method": "Calculated by the harmonic theory of Allen and Feldman, in r²SCAN+rVV10 without spin, by our plane-wave PAW DFT code. That relaxed the cell's atoms again at its volume, to 0.003 eV/Å, and found its force constants by perturbation theory, at 500 eV and Γ. They were interpolated to 4×4×4 wavevectors, with the long-ranged forces of the Born charges. A mode's diffusivity sums its couplings to the others by the heat flux, and we gave that sum's delta function a Gaussian's standard deviation of 1 meV, which is four spacings of the lower half of the modes. The modes have Bose–Einstein statistics, and the structure is frozen at every temperature. Anharmonicity, the long free paths of sound waves, any electrons' heat and a film's interfaces are left out.", "known_error": "It usually reads low, and it failed its check on films. For about 55 bulk oxide glasses at room temperature, it gave a median 0.8 of the measured value, and 0.65 to 1.1 for eight in ten. About a quarter of those were measured as diffusivities, which we multiplied by our own heat capacities. For 19 oxide and nitride films the median was 0.8 too, but that range was 0.5 to 1.6, and it predicted the changes between one laboratory's films no better than assuming none. In–Zn and In–Ga–Zn oxides read 0.45 to 0.75, and no oxide of Hf or Zr could be checked. Other temperatures are nearly unchecked, and the cold values can be much lower still, as Si₃N₄'s was at 100 K.", "cautions": ["Some of these results are doubtful; see the notes after them."], "at_300_k_w_per_m_k": 0.725, "along_x_y_and_z_at_300_k_w_per_m_k": [0.705, 0.775, 0.696], "by_temperature_w_per_m_k": {"100 K": 0.386, "150 K": 0.516, "200 K": 0.61, "250 K": 0.678, "300 K": 0.725, "400 K": 0.784, "500 K": 0.817, "600 K": 0.837}, "notes_on_the_results": {"cautions": ["In this cell, some interpolated modes away from Γ are imaginary, and are left out."]}}, "dielectric_response": {"method": "Perturbation theory in r²SCAN+rVV10 by our DFT code, on a shifted 2×2×2 mesh, with the ions' part from the harmonic modes at Γ. One soft mode can dominate that part in a cell.", "known_error": "These weren't themselves checked against measurements. In 356 oxide cells both constants were a median 2% above those of a method in VASP, whose static constant erred by about 25% against measured oxides. That one was 1.6 to 1.8 times too high for five of nine films with much La or Zr, and only 0.4 to 0.6 of the four highest measured constants, those of Nb₂O₅, SrTa₂O₆, LaLuO₃ and a bismuth borate.", "electronic_dielectric_constant": 3.98, "static_dielectric_constant": 18.6, "mean_born_charges_e": {"Hf": 4.82, "La": 4.18, "O": -2.38, "Si": 3.33}}, "run_times": ["r²SCAN+rVV10 relaxation, perturbation theory with a field and Allen–Feldman sums in our DFT code (103 atoms): 855 s on 16 vCPUs (AMD EPYC)."]}